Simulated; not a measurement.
{"formula": "MgNiO3", "space_group": "R-3", "property": "effective masses", "method": {"name": "r²SCAN+U without spin–orbit coupling or phonons, as the bare bands' conductivity masses, averaged over each edge's carriers at 300 K", "program": "The DFT code and BoltzTraP2 26.3.1"}, "notes": ["A carrier's mass is the harmonic mean over directions.", "The distance to the next band is the least at one k-point, among the states within 0.1 eV of the edge.", "Coordinates of k are in the reciprocal axes of the conventional cell.", "The remaining notes are on the crystal's structure and ground state.", "In a compound of low-spin Fe, Co or Ni without moments, the gap in r²SCAN+U can be too wide as well as too narrow."], "caution": "Some of these results are doubtful; see the notes after them.", "structure": {"cell": {"a": 4.879, "c": 13.523}, "sites": [["Mg", "6c", 0, 0, 0.1392], ["Ni", "6c", 0, 0, 0.3396], ["O", "18f", 0.0181, 0.3778, 0.923]], "relaxed_in": "r²SCAN+U (U = 2.4 eV on Ni)", "starting_structure": "a guess, made by putting other elements into another crystal's structure, and relaxing or resizing it with learned potentials"}, "values": {"electron_mass_mₑ": 5.8, "electron_masses_by_direction_mₑ": {"in the ab plane": 6.5, "along c": 4.7}, "electron_density_of_states_mass_mₑ": 18, "effective_density_of_conduction_states_at_300_K_per_cm3": 2e+21, "conduction_bottom_at": "near k = (0.6, −0.33, 1.05)", "distance_to_the_next_conduction_band_eV": 0.02, "hole_mass_mₑ": 4.9, "hole_masses_by_direction_mₑ": {"in the ab plane": 4.6, "along c": 5.6}, "hole_density_of_states_mass_mₑ": 15, "effective_density_of_valence_states_at_300_K_per_cm3": 1.4e+21, "valence_top_at": "near k = (0.36, 0.16, 0.67)", "distance_to_the_next_valence_band_eV": 0.01}, "ground_state": {"method": "r²SCAN+U", "program": "dft", "energy_above_hull_meV_per_atom": 78, "magnetic_order": "none"}, "notes_on_the_results": {"notes": ["HSE06 puts the valence top at Γ, so the holes' masses may differ from these."], "on_the_method": {"known_error": "We have no test on bands as narrow as its electrons' and holes', whose masses depend strongly on the functional and the U, and whose real carriers often hop as small polarons."}}, "run_times": {"this_property": ["r²SCAN+U single point with band energies, 2 runs (10 atoms, 432 k-points): 9 s (bands at 114 k-points) and 10 s (bands at 2 k-points) on 4 vCPUs (AMD EPYC).", "r²SCAN+U single point with band energies, 4 runs (10 atoms, 432 k-points): from 5 s (bands at 267 k-points) to 13 s (bands at 320 k-points) on 16 vCPUs, summing to 37 s.", "BoltzTraP2, band interpolation and Boltzmann transport (10 atoms, 8 bands, 655 irreducible k-points): 16 s on 4 vCPUs (AMD EPYC).", "Together these used 12 vCPU-minutes."]}}